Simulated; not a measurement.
{"formula": "CsCaF3", "space_group": "Pm-3m", "property": "lattice thermal conductivity", "of": {"temperature_K": 600}, "method": {"name": "the phonons' Boltzmann equation with three-phonon, four-phonon and isotope scattering, and wave-like tunnelling between branches, on forces from r²SCAN", "program": "The DFT code, phono3py 4.13 and FourPhonon 1.3, with our own scripts for the force constants", "known_error": "In our tests near 300 K, some in PBEsol, crystals that were too anharmonic for this method or had imaginary modes came out at 0.3 to 4 times the measured value."}, "notes": ["The crystal is taken as perfectly ordered, and any mixing of its elements on one kind of site, as in a solid solution, would usually lower the conductivity, and greatly if their masses differ widely.", "Wavevectors q are in the reciprocal axes of the conventional cell.", "The remaining notes are on the crystal's structure and ground state.", "The gap of a halide in r²SCAN is typically 25 to 35% too narrow, by our tests."], "caution": "Some of these results are doubtful; see the notes after them.", "structure": {"cell": {"a": 4.517}, "sites": [["Cs", "1a", 0, 0, 0], ["Ca", "1b", 0.5, 0.5, 0.5], ["F", "3c", 0, 0.5, 0.5]], "relaxed_in": "r²SCAN", "starting_structure": "a calculated one from the Materials Project"}, "values": {"conductivity_W_per_m_K": null}, "ground_state": {"method": "r²SCAN", "program": "dft", "energy_above_hull_meV_per_atom": 0, "magnetic_order": "none"}, "notes_on_the_results": {"notes": ["The conductivity isn't settled, since in displacements as large as thermal motion's at 600 K the cubic forces are 31.0% of the harmonic ones, and we trust force constants of the lattice at rest only up to 30%. The fitted force constants give no imaginary phonon.", "Its phonons' widths are on average 12.6% of their frequencies, where we trust this perturbation theory only up to 8%. Without four-phonon scattering, whose calculated rates are unsure once they are so high, the mean width would be 6.5%. The solution itself came to 1.49 W/(m K), as a mean over directions. That and the figures below may be far off, and count as no values. In our tests, crystals that were too anharmonic mostly came out at 0.4 to 0.9 times their measured conductivities, but CuI at 4 times. The force constants were fitted to the forces in 74 randomly displaced supercells, with Born charges found by perturbation theory with r²SCAN.", "The heat capacity is 2.20 MJ/(m³ K). In displacements as large as classical thermal motion's, the cubic forces are 31% of the harmonic ones. The strongest bonds set that figure, which says little of a loosely held atom. Over all the modes, most of which carry little heat, the phonons' widths are on average 12.6% of their frequencies, and would be 6.5% without four-phonon scattering. Four-phonon collisions make 28% of the scattering of those that carry the heat.", "Half of the heat is carried by phonons below 192 cm⁻¹, and nine tenths below 282, in a spectrum that reaches 453. Half is carried by free paths of over 2.0 nm, in modes that hold 5.1% of the heat capacity. Half is carried by phonons that are faster than 3.0 km/s, and half by those that live longer than 0.49 ps. These medians follow whichever modes still carry the heat, so more scattering can raise them.", "By frequency, in steps of 50 cm⁻¹ from zero, the shares of the heat are 27, 6, 7, 14, 27, 14 and 4%, with 2% above 350. By branch, counted from the lowest at each wavevector, the first 6 carry 10, 10, 12, 2, 2 and 2%, and the other 9 together 62%.", "These are the 8 modes with the largest shares of the heat on this mesh of 2,197 wavevectors, each with its number of equivalent wavevectors, its frequency, speed and lifetime, and their joint share: branch 3 at q = (1/13, 0, 0), ×6, 28 cm⁻¹, 4.5 km/s, 11 ps, 4.4%; branch 3 at q = (1/13, 1/13, 0), ×12, 36 cm⁻¹, 4.0 km/s, 6.3 ps, 3.4%; branch 1 at q = (1/13, 0, 0), ×6, 14 cm⁻¹, 2.4 km/s, 18 ps, 2.0%; branch 2 at q = (1/13, 0, 0), ×6, 14 cm⁻¹, 2.4 km/s, 18 ps, 2.0%; branch 1 at q = (1/13, 1/13, 0), ×12, 19 cm⁻¹, 2.3 km/s, 10 ps, 1.9%; branch 2 at q = (1/13, 1/13, 0), ×12, 24 cm⁻¹, 2.7 km/s, 7.8 ps, 1.8%; branch 1 at q = (2/13, 1/13, 0), ×24, 30 cm⁻¹, 2.2 km/s, 5.0 ps, 1.2%; branch 9 at q = (6/13, 5/13, 3/13), ×48, 202 cm⁻¹, 5.0 km/s, 0.52 ps, 1.2%. The modes nearest Γ also stand for the longer waves that the mesh misses, so their shares, and those of the lowest frequencies, depend on the mesh. The four-phonon rates are sampled at random, so the lifetime and share of a mode that is scattered mostly that way can be far off.", "It would be 36% higher without four-phonon scattering, the same with one isotope of each element, and 1% lower by relaxation times, which treat every collision as resisting the flow. Tunnelling between modes gives 23% of it, or 0.34 W/(m K), which is left out of the shares of the heat above. Our own correction for the longest sound waves, which phono3py's mesh samples poorly, gives 5% of the conductivity. In grains of 100 nm, whose walls scatter every phonon, it is 1.41 W/(m K), or 95% as much. That includes 0.34 W/(m K) of tunnelling, which was calculated again with the walls' scattering added to the modes' widths. Of the heat in those grains, tunnelling aside, half is carried below 199 cm⁻¹ and nine tenths below 283, and the lowest three branches carry 28%. Tunnelling isn't calculated again for the mean values without four-phonon scattering and with one isotope of each element, but is held at 0.34 W/(m K).", "By the fitted force constants, the lowest optical mode at Γ is 95 cm⁻¹, with 42% of its kinetic energy on Cs, 40% on F and 18% on Ca; and the lowest mode of the waves that double the cell, at M, is 59 cm⁻¹, with 100% of its kinetic energy on Cs. A mode can be low because its atoms are heavy, so these shares needn't show which atom is held most loosely.", "At 600 K its phonons are strongly damped. Heat then also shifts their frequencies, which is left out, and can change the value by a third or more.", "A separate calculation of its harmonic spectrum, by frozen waves, found no imaginary mode at its own wavevectors."]}, "run_times": {"this_property": ["Drawing of randomly displaced supercells: 1 s on 4 vCPUs (Intel Xeon).", "r²SCAN single point, 76 runs: from 7 s (20 atoms, 6 k-points) to 19 s (25 atoms, 12 k-points) on 4 vCPUs (AMD EPYC), summing to 15 min.", "r²SCAN single point, 2 runs (30 atoms, 18 k-points): 9 to 10 s each on 16 vCPUs (AMD EPYC).", "r²SCAN DFPT permittivity and Born charges with their ground state (5 atoms, 5×5×5 k-mesh, further k-points of its own for the field's response): 6 s on 4 vCPUs (AMD EPYC).", "phono3py and FourPhonon, phonon Boltzmann transport with three-phonon scattering and randomly sampled four-phonon processes, after a fit of force constants to given forces (5 atoms, 2,197 three-phonon q-points): 3.8 min on 16 vCPUs (AMD EPYC).", "Together these used 2.1 vCPU-hours."]}}